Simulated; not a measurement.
{"material": "amorphous Si₅₃Mg₂₈K₁₃Zn₆ oxide", "family": "silicate glasses and oxynitrides", "design": {"base": "Si", "second": "Zn", "second_percent": 6, "third": "K", "third_percent": 13, "fourth": "Mg", "fourth_percent": 28, "nitrogen": 0}, "nominal_atomic_percent": {"K": 5.27, "Mg": 11.36, "O": 59.43, "Si": 21.5, "Zn": 2.43}, "method": "One cell of this glass, which learned potentials quenched from the melt and DFT then relaxed. One cell's values scatter about the glass's. Springs kept the hot anions from pairing. So fast a quench leaves more disorder than a real glass has, and the composition may really crystallise or unmix. VASP then calculated the cells in r²SCAN+rVV10 at one k-point, without spin. A cell counts as relaxed if no force is over 0.15 eV/Å. A learned potential proposes how the ions follow a strain or a field, and directions in which it slides are pinned. That can leave one cell's modulus a fifth too high. The moduli are Voigt's averages, an upper bound. Neighbours are counted within 1.32 times the cation's usual distance to its three nearest anions, and their means are over the cations. The mean bond length averages each kind of bond's median. The formation energy is from the elements' crystals and molecules, whose runs had their own cutoff and k-meshes, with no correction. The electrons' responses are plain r²SCAN's. The spectrum is of independent electrons on a finer mesh, with the empty bands raised by HSE06's shift. Tauc's line is fitted where α is 30,000 to 200,000 per cm, and no gap is given where it ends well below the cells' lowest transitions. The index is at 633 nm, from ε∞ in a finite field, with that spectrum's dispersion.", "check_against_measurements": {"summary": "Against measurements on dense films and bulk glasses of oxides and oxynitrides, this method's mean error, and its root-mean-square error in a change, were: density 1% low and 5% (45 cases); Young's modulus 18% low and 21% (29 cases); index 1% high and 3% (34 cases); dielectric constant κ 3% low and 37% (76 cases); Tauc gap 13% low and 23% (31 cases, and 1 with no value). Over amorphous materials of all sorts, they were 1% high and 2% for 50 bond lengths, and 1% high and 13% for 53 coordination numbers. No formation energy or thermal conductivity was compared.", "properties": {"density": {"bar": "met", "least_change_taken_as_resolved": "12%"}, "Young's modulus": {"bar": "missed, with an error in a change of 21% (23% among films), against a bar of 11% and 64% for predicting no change", "least_change_taken_as_resolved": "26%"}, "refractive index": {"bar": "missed, with an error in a change of 4.1% among films, against a bar of 3.5% and 19% for predicting no change", "least_change_taken_as_resolved": "7%"}, "dielectric constant κ": {"bar": "missed, with an error in a change of 37% (45% among films), against a bar of 15% and 90% for predicting no change", "least_change_taken_as_resolved": "45%"}, "Tauc gap": {"bar": "missed, with an error in a change of 23%, against a bar of 9% and 39% for predicting no change", "least_change_taken_as_resolved": "26%"}, "mean bond length": {"bar": "missed, with an error in a change of 2.7% among films, against a bar of 2% and 22% for predicting no change", "least_change_taken_as_resolved": "4%"}, "mean coordination number": {"bar": "missed, with an error in a change of 13% (15% among films), against a bar of 10% and 69% for predicting no change", "least_change_taken_as_resolved": "17%"}}}, "atoms_in_the_cell": {"K": 6, "Mg": 11, "O": 60, "Si": 22, "Zn": 2}, "density_g_per_cm3": 2.658, "youngs_modulus_gpa": 56.473, "mean_coordination": 4.854, "mean_bond_length_angstrom": 2.108, "formation_energy_ev_per_atom": -2.876, "static_dielectric_constant": 8.504, "refractive_index": 1.548, "tauc_gap_ev": 5.674, "bulk_modulus_gpa": 41.801, "shear_modulus_gpa": 22.149, "electronic_dielectric_constant": 2.364, "hse06_gap_between_levels_at_gamma_ev": 4.828, "failures": [], "structure_from_the_learned_potential": {"cubic_cell_side_angstrom": 11.166, "positions_angstrom": {"K": [[7.789, 9.84, 6.38], [5.106, 6.914, 6.965], [10.018, 2.825, 7.61], [0.877, 6.955, 5.65], [7.67, 5.545, 10.851], [10.579, 2.453, 0.444]], "Mg": [[7.236, 3.126, 5.709], [4.935, 1.353, 10.311], [6.023, 0.555, 4.043], [1.805, 0.752, 10.233], [6.411, 9.23, 0.1], [10.174, 8.92, 3.706], [4.593, 4.262, 3.925], [2.974, 3.681, 0.767], [4.558, 6.943, 1.66], [1.592, 3.538, 3.621], [0.799, 0.12, 3.032]], "O": [[5.062, 3.676, 9.621], [0.721, 9.361, 7.409], [3.567, 0.047, 9.667], [9.684, 9.607, 9.436], [9.859, 0.037, 7.476], [8.135, 5.363, 3.147], [4.51, 0.478, 2.76], [3.495, 8.104, 3.114], [5.762, 2.649, 3.148], [2.856, 4.725, 5.108], [8.541, 0.851, 9.543], [3.607, 0.276, 6.577], [7.639, 0.69, 3.093], [2.03, 2.883, 10.148], [5.252, 1.633, 8.296], [11.152, 0.831, 9.594], [2.086, 8.562, 1.03], [2.4, 11.069, 4.233], [2.999, 5.172, 9.161], [1.036, 6.226, 0.042], [5.447, 5.656, 2.819], [10.146, 10.774, 2.895], [1.199, 7.261, 8.757], [4.282, 2.186, 0.733], [1.553, 6.494, 2.607], [8.138, 9.302, 2.945], [3.176, 8.947, 8.238], [9.041, 2.665, 5.185], [9.973, 7.043, 4.104], [4.864, 8.89, 10.242], [0.274, 2.059, 3.772], [5.933, 8.374, 1.85], [1.787, 3.611, 7.469], [10.678, 8.883, 0.546], [5.408, 10.261, 7.928], [10.028, 6.996, 9.921], [0.922, 0.498, 6.299], [10.247, 9.675, 5.463], [6.321, 4.77, 5.006], [6.827, 7.382, 4.252], [4.073, 5.365, 0.367], [5.535, 6.203, 9.34], [6.987, 3.543, 7.593], [5.799, 9.747, 4.194], [9.277, 2.915, 2.508], [10.62, 4.489, 4.075], [8.063, 8.251, 11.064], [1.202, 11.095, 0.95], [6.115, 1.004, 5.944], [8.619, 11.069, 0.806], [1.247, 4.125, 1.648], [1.342, 9.642, 9.978], [7.505, 2.347, 0.271], [4.397, 3.698, 6.978], [3.333, 3.094, 2.834], [0.937, 9.008, 3.341], [0.347, 4.812, 9.182], [10.288, 5.75, 1.77], [6.323, 0.039, 10.801], [2.615, 2.295, 5.417]], "Si": [[7.705, 0.834, 10.959], [9.877, 0.026, 9.113], [6.623, 8.695, 3.271], [11.012, 10.464, 6.571], [6.717, 5.799, 3.816], [0.334, 6.344, 9.771], [5.529, 3.256, 8.108], [9.729, 5.699, 3.328], [1.967, 8.082, 2.59], [4.469, 5.248, 9.954], [0.719, 5.625, 1.507], [1.62, 8.821, 8.614], [4.457, 2.013, 2.319], [0.988, 9.585, 0.416], [5.125, 0.494, 7.114], [9.537, 8.463, 10.59], [10.018, 2.873, 3.919], [2.924, 3.635, 6.293], [1.838, 4.05, 9.052], [8.65, 10.829, 2.426], [4.275, 9.83, 9.139], [2.374, 0.694, 5.616]], "Zn": [[3.885, 9.962, 3.499], [7.481, 2.515, 2.201]]}}, "structure_relaxed_by_dft": {"cubic_cell_side_angstrom": 11.136, "positions_angstrom": {"K": [[7.732, 9.677, 6.473], [5.045, 6.763, 6.805], [10.185, 2.741, 7.412], [0.854, 6.953, 5.626], [7.569, 5.52, 10.914], [10.452, 2.68, 0.232]], "Mg": [[7.22, 3.086, 5.702], [4.907, 1.319, 10.287], [6.013, 0.546, 4.057], [1.808, 0.757, 10.247], [6.388, 9.214, 0.121], [10.141, 8.893, 3.712], [4.582, 4.251, 3.91], [2.997, 3.688, 0.737], [4.543, 6.943, 1.637], [1.581, 3.573, 3.582], [0.808, 0.189, 2.991]], "O": [[5.035, 3.709, 9.592], [0.734, 9.379, 7.392], [3.54, 0.016, 9.653], [9.644, 9.588, 9.456], [9.806, 0.037, 7.474], [8.113, 5.314, 3.085], [4.51, 0.468, 2.761], [3.508, 8.048, 3.166], [5.748, 2.642, 3.154], [2.838, 4.735, 5.083], [8.527, 0.884, 9.545], [3.563, 0.266, 6.578], [7.632, 0.702, 3.117], [2.05, 2.872, 10.112], [5.2, 1.641, 8.294], [0.008, 0.826, 9.57], [2.097, 8.535, 1.092], [2.386, 11.041, 4.208], [2.966, 5.186, 9.119], [1.064, 6.247, 0.012], [5.438, 5.634, 2.781], [10.146, 10.743, 2.916], [1.143, 7.212, 8.65], [4.267, 2.172, 0.726], [1.574, 6.433, 2.603], [8.127, 9.286, 2.952], [3.171, 8.873, 8.221], [9.012, 2.661, 5.113], [9.913, 7.016, 4.078], [4.832, 8.837, 10.262], [0.31, 2.064, 3.756], [5.912, 8.367, 1.864], [1.771, 3.603, 7.439], [10.651, 8.832, 0.595], [5.381, 10.23, 7.932], [9.986, 6.976, 9.913], [0.871, 0.524, 6.245], [10.164, 9.618, 5.479], [6.314, 4.749, 4.984], [6.83, 7.341, 4.236], [4.076, 5.392, 0.339], [5.511, 6.222, 9.226], [6.974, 3.521, 7.571], [5.794, 9.711, 4.224], [9.298, 2.872, 2.43], [10.604, 4.474, 4.016], [8.029, 8.215, 11.086], [1.215, 11.052, 0.956], [6.079, 1.01, 5.95], [8.607, 11.068, 0.826], [1.25, 4.107, 1.585], [1.326, 9.538, 9.973], [7.448, 2.371, 0.286], [4.384, 3.711, 6.953], [3.325, 3.099, 2.822], [0.939, 8.915, 3.427], [0.321, 4.77, 9.184], [10.272, 5.744, 1.722], [6.307, 0.038, 10.785], [2.622, 2.295, 5.395]], "Si": [[7.681, 0.855, 10.951], [9.846, 0.034, 9.113], [6.619, 8.674, 3.28], [10.952, 10.438, 6.552], [6.708, 5.765, 3.78], [0.318, 6.326, 9.724], [5.512, 3.26, 8.091], [9.703, 5.68, 3.278], [1.977, 8.029, 2.644], [4.451, 5.285, 9.886], [0.737, 5.616, 1.465], [1.608, 8.772, 8.581], [4.445, 2.004, 2.316], [0.993, 9.532, 0.442], [5.084, 0.491, 7.118], [9.504, 8.435, 10.605], [10.011, 2.854, 3.861], [2.913, 3.637, 6.266], [1.828, 4.04, 9.024], [8.649, 10.816, 2.443], [4.253, 9.764, 9.135], [2.348, 0.696, 5.592]], "Zn": [[3.882, 9.923, 3.508], [7.471, 2.53, 2.224]]}}, "run_times": ["melt and quench on the learned potential PET-MAD-S 1.6 (with VASP's single points, to correct its pressure), 6 runs (99 to 101 atoms): 7,254 to 8,205 s each on 4 vCPUs (AMD EPYC).", "r²SCAN+rVV10 relaxation in VASP, 6 runs (99 to 101 atoms): 400 to 2,045 s each on 16 vCPUs (AMD EPYC, Intel Xeon).", "r²SCAN response to a field in VASP, 4 runs (99 to 101 atoms): 1,188 to 1,628 s each on 16 vCPUs (AMD EPYC).", "r²SCAN+rVV10 force constants in VASP, 4 runs (99 to 101 atoms): 647 to 1,014 s each on 16 vCPUs (AMD EPYC).", "r²SCAN+rVV10 elastic constants in VASP, 6 runs (99 to 101 atoms): 1,446 to 2,156 s each on 16 vCPUs (AMD EPYC, Intel Xeon).", "HSE06 levels in VASP, 4 runs (99 to 101 atoms): 175 to 225 s each on 16 vCPUs (AMD EPYC).", "r²SCAN optical spectrum in VASP, 4 runs (99 to 101 atoms): 608 to 1,052 s each on 16 vCPUs (AMD EPYC)."]}